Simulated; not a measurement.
{"formula": "LaIrGeSi", "space_group": "Cmcm", "property": "band gap", "method": {"name": "HSE06, without phonons or spin–orbit coupling", "program": "dft", "known_error": "In our tests HSE06 closed several narrow gaps, of up to 0.3 eV, and an optical one of 0.75 eV. A zero can also be false where the real crystal has a lower symmetry."}, "values": {"band_gap_eV": 0.0, "band_gap_with_spin_orbit_eV": null}, "structure": {"cell": {"a": 4.335, "b": 17.271, "c": 4.291}, "sites": [["La", "4c", 0, 0.1094, 0.25], ["Ir", "4c", 0, 0.317, 0.25], ["Ge", "4c", 0, 0.4582, 0.25], ["Si", "4c", 0, 0.7499, 0.25]], "relaxed_in": "r²SCAN", "starting_structure": "a guess, made by putting other elements into another crystal's structure, and relaxing or resizing it with learned potentials"}, "ground_state": {"method": "r²SCAN", "program": "dft", "energy_above_hull_meV_per_atom": 0, "band_gap_eV": 0.0, "band_gap_with_spin_orbit_eV": 0.0, "magnetic_order": "none"}, "notes_on_the_results": {"notes": ["HSE06 with spin–orbit coupling wasn't run, since so plain a metal would have no gap with it either."]}, "run_times": {"this_property": ["HSE06 single point with band energies (8 atoms, 100 k-points, bands at 8 k-points): 2.3 min on 16 vCPUs (AMD EPYC)."]}}